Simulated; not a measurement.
{"formula": "ZnP4O11", "space_group": "P-1", "property": "orbital make-up of the electronic states", "method": {"name": "r²SCAN, with Löwdin's projections of the states", "program": "our DFT code", "known_error": "In our tests on 61 crystals, our DFT code and VASP agreed within 0.05 eV on a centre and 1 point on a share nine times in ten, but another choice of orbitals often changes a share by 10 to 60% of itself, and typically moves a centre by 0.1 eV, or by 0.3 for an early metal's d and 0.7 for a metal's p."}, "notes": ["Our DFT code projects the states on free atoms' orbitals, made orthogonal by Löwdin's method, and our own script averages over energy, so counts and shares are approximate.", "A shell's centre is the mean energy of the middle 80% of its filled states, over all its element's atoms, and its marks are the means around their 10% and 90% points. Its count includes its share of the bonds, so a formally empty shell has one too.", "In our tests against measurement (in arXiv:1505.05245 and arXiv:2007.11150), r²SCAN put the d states of Zn and Cd 1.6 to 3.2 eV too high.", "Energies are from the valence-band top, and states are counted down to −12 eV, or −17 for Zn 3d. A shell may have gaps between its marks, so its centre is a mean and needn't be a level. Weight in a distant band can pull a mark far out, and the centre too.", "The shares of the highest filled and the lowest empty state are means over any states that are degenerate with them. Those within 0.3 eV can differ, since a flatter band nearby can outweigh that state.", "The remaining notes are on the crystal's structure and ground state.", "The gap in r²SCAN is typically 20 to 30% too narrow, by our tests."], "caution": "Some of these results are doubtful; see the notes after them.", "values": {"filled_shells": {"Zn 3d": {"electrons_per_atom": 10.0, "centre_eV": -3.13, "lower_mark_eV": -4.9, "upper_mark_eV": -1.2}, "P 3p": {"electrons_per_atom": 1.1, "centre_eV": -6.23, "lower_mark_eV": -10.4, "upper_mark_eV": -1.8}, "O 2p": {"electrons_per_atom": 4.9, "centre_eV": -3.4, "lower_mark_eV": -7.8, "upper_mark_eV": -0.9}}, "shares_within_0.3_eV_of_the_valence_band_top_percent": {"O 2p": 76, "Zn 3d": 19, "P 3p": 1, "the rest": 3}, "shares_within_0.3_eV_of_the_conduction_band_bottom_percent": {"O 2p": 8, "P 3p": 1, "the rest": 91}, "shares_of_the_highest_filled_state_percent": {"O 2p": 78, "Zn 3d": 18, "P 3p": 1, "the rest": 2}, "shares_of_the_lowest_empty_state_percent": {"O 2p": 7, "the rest": 93}}, "structure": {"cell": {"a": 9.141, "b": 9.206, "c": 10.617, "alpha": 109.11, "beta": 108.18, "gamma": 90.89}, "sites": [["Zn", "2i", 0.2275, 0.2717, 0.0026], ["Zn", "2i", 0.2551, 0.7827, 0.5209], ["P", "2i", 0.091, 0.4504, 0.2538], ["P", "2i", 0.0957, 0.2282, 0.4102], ["P", "2i", 0.0945, 0.9025, 0.2581], ["P", "2i", 0.2387, 0.5752, 0.8864], ["P", "2i", 0.2626, 0.915, 0.0561], ["P", "2i", 0.4136, 0.1104, 0.7871], ["P", "2i", 0.4332, 0.2482, 0.5728], ["P", "2i", 0.4436, 0.5887, 0.7251], ["O", "2i", 0.032, 0.7577, 0.5341], ["O", "2i", 0.0579, 0.1942, 0.8096], ["O", "2i", 0.0779, 0.0841, 0.2746], ["O", "2i", 0.0801, 0.3387, 0.1131], ["O", "2i", 0.0873, 0.5252, 0.7523], ["O", "2i", 0.1397, 0.3671, 0.371], ["O", "2i", 0.1842, 0.8582, 0.1446], ["O", "2i", 0.1901, 0.6011, 0.322], ["O", "2i", 0.1937, 0.033, 1.0011], ["O", "2i", 0.2028, 0.9101, 0.3968], ["O", "2i", 0.2424, 0.5133, 0.9975], ["O", "2i", 0.25, 0.2272, 0.531], ["O", "2i", 0.2614, 0.7594, 0.9334], ["O", "2i", 0.2904, 0.9825, 0.6898], ["O", "2i", 0.3176, 0.643, 0.6324], ["O", "2i", 0.3703, 0.5262, 0.8222], ["O", "2i", 0.3899, 0.2361, 0.9053], ["O", "2i", 0.4059, 0.3147, 0.1881], ["O", "2i", 0.437, 0.9678, 0.1491], ["O", "2i", 0.4816, 0.4268, 0.6314], ["O", "2i", 0.4866, 0.1936, 0.7021], ["O", "2i", 0.4963, 0.1735, 0.4602]], "relaxed_in": "r²SCAN", "starting_structure": "a calculated one from the Materials Project"}, "ground_state": {"method": "r²SCAN", "program": "our DFT code", "energy_above_hull_meV_per_atom": 0, "magnetic_order": "none"}, "notes_on_the_results": {"notes": ["What a shell has below the lowest energy that is counted, as in the 2s bands of N, O and F, is left out, so its count can be short. That limit may run through a band here, so the marks and centres of P 3p may depend on it.", "The rest of the states lies in shells that aren't named, such as most elements' outer s, or in no orbital, as between the atoms. At the conduction-band bottom it is so large that the named shells are a poor description. Most metals' empty p shells aren't projected on, so their neighbours' counts and shares take in part of that weight."]}, "run_times": {"this_property": ["Our DFT code, r²SCAN single point with density of states (64 atoms, 3×3×3 k-mesh, 294-point k-mesh for the density of states): 7.5 min on 16 vCPUs (AMD EPYC)."]}}